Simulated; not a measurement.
{"step": "SiIN(C(CH3)(NCH(CH3)2))(CH(CH3)2)* → SiN(C(CH3)(NCH(CH3)2))(CH(CH3)2)* + I*", "face": "δ-Ni₂Si(100)", "about": "Part of a network of reactions for the thermal atomic layer deposition of Ni2Si on itself. The slab was cut from the crystal at rev-vdW-DF2's lattice (a = 5.016, b = 3.715, c = 7.040 Å), and is 6.9 Å thick, with its lowest 44% of atoms held and Ni outermost. In rev-vdW-DF2 it had the lowest surface energy, by only 1 to 3%, of 57 endings of 9 low-index faces that aren't polar, each in its smallest cell, at chemical potentials midway between those of the film's equilibria with its two neighbouring solids. In rev-vdW-DF2's tests of this slab with Cl, CO and an adatom, a finer k-mesh than the energies' moved an energy of adsorption by up to 0.007 eV (0.5%), a wider cell (where the site was the same) by 0.009 eV (0.7%), and more held layers by 0.07 eV (5.0%), where the percentages are of those energies' mean size. The film is taken to be this form of the crystal, though it may grow in another, or be amorphous.", "method": "Plane-wave PAW DFT in our DFT code. rev-vdW-DF2 made the structures and vibrations, from starts that learned potentials proposed, and r²SCAN+rVV10, optB88-vdW and RPBE are single points on those structures. optB88-vdW is close kin to rev-vdW-DF2, so their agreement shows little, and RPBE has no dispersion, so it binds large fragments too weakly. A star marks what is adsorbed. Each fragment is alone in its cell on a clean face, where a film that grows is crowded and rough. Energies are electronic, with no zero-point energy unless they say so. The slab is Ni72Si36, with its lowest 48 atoms held, in a cell of 1.57 nm² by 25 Å, with a dipole correction. Its k-mesh is 2×2 shifted for structures and 2×2 shifted for energies, which are extrapolated from a Gaussian smearing of 0.2 eV. Each energy had a search for lower electronic states. rev-vdW-DF2's also tested for a magnet, and the other methods have spin only where it found one. Wavenumbers are with the slab held still, so by the reduced mass the stretch of a bond to one of its atoms is too low, by up to about half where that atom is much the lighter. Reactants and products are each at their lowest found, and apart, from runs that aren't among those timed here. Atoms count as bonded within 1.22 times the sum of their covalent radii plus 0.1 Å, and hollows of different stacking aren't told apart.", "search": "The learned potential PET-MAD began 18 scans and 40 guesses with the bonds half made, and refined the lowest, which it also tried at 24 other places. Another learned potential climbed from 32 copies of the lowest tops. DFT tried 3 of the lowest paths, and a lower one may exist. Moves between sites and conformers are taken to be faster than the step. One calculator jumped between all these structures, which is the likely cause of any warning on its trajectory's energy.", "known_errors": ["Against 15 barriers of small molecules on Ru, Rh, Ir and NiAl, derived from measurements (three are those of functionals that match molecular beams, one of them RPBE), the mean absolute error was 0.41 eV (46% of the mean size) in rev-vdW-DF2, 0.50 (55%) in r²SCAN+rVV10, 0.35 (39%) in optB88-vdW and 0.16 (18%) in RPBE. On average rev-vdW-DF2 put the 7 from the gas 0.56 eV (77%) too low, the 5 splittings on the surface 0.29 eV (31%) too low and the 3 recombinations 0.28 eV (22%) too high. In rev-vdW-DF2, 29 differences between them of over 0.2 eV (0.87 on average) were 58% off, and 86% had the right sign. So rev-vdW-DF2 missed our pass mark (0.2 eV and 25%, with differences under 50% off and 85% right in sign). RPBE met it. Trends between faces are barely tested. No measured case had a halogen, a precursor or a large ligand, or was on Mo or a silicide.", "A random 162 steps were searched again on PET-MAD alone, about three times as hard and from another seed. In rev-vdW-DF2 its top was over 0.1 eV lower (about 14% of a typical barrier) in 24, and that much higher in 11. Only 10 of the lower ones were converged saddles that lead to the products, and those were at most 0.5 eV lower.", "As a test of the program alone, VASP made r²SCAN+rVV10 single points on the same structures for 1099 steps of smaller fragments without spin. Its barriers differed from our DFT code's by a mean 0.004 eV (0.6% of their mean size), and by at most 0.03."], "outcome": "The top is a saddle that was converged on DFT's forces, with a negative curvature along its mode. DFT relaxations from its two sides gave the structures before and after it. Those could stop at 0.05 eV/Å, so either may be a shelf and no true minimum.", "top_above_the_reactants_eV": {"rev-vdW-DF2": 0.05, "r²SCAN+rVV10": 0.02, "optB88-vdW": 0.04, "RPBE": 0.01, "range": "0.04 eV, of values near zero (0.03 eV without RPBE)"}, "reaction_energy_eV": {"rev-vdW-DF2": -0.72, "r²SCAN+rVV10": -0.72, "optB88-vdW": -0.67, "RPBE": -1.01, "range": "0.34 eV, 44% of their mean size (0.05 eV without RPBE)", "signs": "agree"}, "rates": {"about": "By transition-state theory, at kT/h over the highest in free energy of the top and the two sides, with no tunnelling, diffusion or count of equivalent paths. Where two fragments meet, a constant is per site, and is to be multiplied by both coverages. The adsorbate's atoms vibrate harmonically on a rigid slab, with imaginary modes and those under 50 cm⁻¹ raised to that, which understates the entropy of what is loosely bound.", "°C": [200, 300, 400], "forward": {"rev-vdW-DF2_zero_point_change_to_the_top_eV": 0.0, "rev-vdW-DF2_prefactor_over_the_top_at_300_°C_per_s": "2.1e+12", "log10_rate_constant_per_s": {"rev-vdW-DF2": [11.9, 11.9, 12.0], "r²SCAN+rVV10": [12.1, 12.1, 12.2], "optB88-vdW": [12.0, 12.0, 12.1], "RPBE": [12.2, 12.2, 12.3], "range": [0.3, 0.3, 0.3], "range_without_RPBE": [0.2, 0.2, 0.2]}}, "backward": {"rev-vdW-DF2_zero_point_change_to_the_top_eV": -0.01, "rev-vdW-DF2_prefactor_over_the_top_at_300_°C_per_s": "1.9e+12", "log10_rate_constant_per_s": {"rev-vdW-DF2": [4.2, 5.6, 6.6], "r²SCAN+rVV10": [4.4, 5.8, 6.8], "optB88-vdW": [4.8, 6.1, 7.1], "RPBE": [1.4, 3.3, 4.7], "range": [3.4, 2.8, 2.4], "range_without_RPBE": [0.6, 0.5, 0.5]}}}, "in_rev-vdW-DF2": {"apart": {"SiIN(C(CH3)(NCH(CH3)2))(CH(CH3)2)*": "N to 1 Ni; Si to 3 Ni and 1 Si; I to 1 Ni", "SiN(C(CH3)(NCH(CH3)2))(CH(CH3)2)*": "N to 1 Ni; Si to 4 Ni and 1 Si", "I*": "I to 2 Ni"}, "along_the_path": {"before": {"eV_against_the_top_on_the_structures_mesh": -0.04, "parting_Si18–I19_Å": 2.87, "bonded": "N to 1 Ni; Si to 3 Ni and 1 Si; I to 1 Ni"}, "top": {"eV_against_the_top_on_the_structures_mesh": 0.0, "parting_Si18–I19_Å": 3.49, "bonded": "N to 1 Ni; Si to 3 Ni and 1 Si; I to 1 Ni"}, "after": {"eV_against_the_top_on_the_structures_mesh": -0.08, "parting_Si18–I19_Å": 4.53, "bonded": "N to 1 Ni; Si to 3 Ni and 1 Si; I to 1 Ni and 1 Si"}}, "at_the_top": {"bonds_to_the_slab_Å": {"N6–Ni(s)": [1.97], "Si18–Ni(s)": [2.14, 2.19, 2.48], "Si18–Si(s)": [2.64], "I19–Ni(s)": [2.54]}, "own_bonds_Å": {"C1–C5": 1.5, "C5–N6": 1.32, "N6–C7": 1.49, "C7–C9": 1.53, "C7–C13": 1.53, "C5–N17": 1.38, "N17–Si18": 1.77, "N17–C20": 1.49, "C20–C22": 1.53, "C20–C26": 1.53}, "bader_charge_e": 0.22, "bader_charges_e": {"C1": 0.03, "C5": 1.0, "N6": -1.08, "C7": 0.32, "C9": 0.02, "C13": 0.02, "N17": -1.43, "Si18": 1.21, "I19": -0.35, "C20": 0.34, "C22": 0.02, "C26": 0.01}, "work_function_eV": {"clean": 4.96, "with_it": 4.01}, "d_band_centre_of_the_bonded_atoms_when_clean_eV": -1.56, "largest_move_of_a_slab_atom_Å": 0.41, "wavenumbers_cm-1": "20i 31 39 53 71 76 87 96 111 115 137 158 170 188 192 202 225 233 250 278 310 329 355 397 407 418 462 471 495 573 583 700 778 864 865 896 900 914 928 932 991 1009 1040 1106 1116 1118 1140 1159 1163 1237 1258 1298 1318 1340 1351 1352 1359 1371 1373 1418 1421 1424 1429 1433 1440 1445 1447 1454 1459 1530 2643 2926 2931 2941 2952 2957 2978 2991 3003 3004 3008 3011 3013 3018 3023 3024 3144", "structure_Å": "C1 0.00 0.00 4.46; H2 -0.30 -1.04 4.67; H3 0.82 0.26 5.14; H4 -0.84 0.65 4.69; C5 0.47 0.15 3.04; N6 -0.10 0.92 2.14; C7 -1.31 1.72 2.46; H8 -1.56 2.20 1.48; C9 -2.55 0.88 2.79; H10 -3.44 1.51 2.72; H11 -2.65 0.06 2.05; H12 -2.54 0.43 3.79; C13 -1.04 2.90 3.40; H14 -0.19 3.49 3.03; H15 -0.83 2.61 4.43; H16 -1.93 3.56 3.41; N17 1.60 -0.55 2.68; Si18 2.26 -0.13 1.09; I19 2.89 3.13 2.13; C20 2.17 -1.62 3.54; H21 1.90 -1.38 4.58; C22 1.56 -2.97 3.17; H23 1.91 -3.76 3.85; H24 1.85 -3.26 2.14; H25 0.46 -2.94 3.21; C26 3.70 -1.64 3.48; H27 4.06 -1.92 2.48; H28 4.08 -2.38 4.20; H29 4.12 -0.65 3.73; Ni(s) 0.58 1.03 0.29; Ni(s) 1.80 -0.67 -1.29; Si(s) 3.11 1.25 -0.99; Ni(s) 3.94 -0.86 -0.02; Ni(s) 2.16 3.21 -0.30"}}, "notes": ["Whatever has over nine atoms other than H is in a wider cell than the rest. Each energy is taken against its own cell's clean slab."], "doubts": ["Some of these results are doubtful; see the notes after them."], "notes_on_the_results": {"doubts": ["SiN(C(CH3)(NCH(CH3)2))(CH(CH3)2)* moves an atom of the slab by 0.82 Å, so it doesn't simply lie on the face as that was cut."]}, "run_times": ["a search for a fragment's poses with the learned potential PET-MAD (137 atoms): 4,140 s on 16 vCPUs (Intel Xeon).", "a search for a step's saddles with the learned potential PET-MAD (137 atoms): 2,375 s on 16 vCPUs (Intel Xeon).", "rev-vdW-DF2 search for a saddle and its ends in our DFT code, with the learned potential PET-MAD choosing the steps, 3 runs (137 atoms): 1,683 to 2,000 s each on 16 vCPUs (Intel Xeon).", "rev-vdW-DF2 relaxation of a slab in our DFT code (108 atoms): 70 s on 16 vCPUs (AMD EPYC).", "rev-vdW-DF2 single point on a slab in our DFT code, with a search for lower electronic states, 3 runs (108 to 137 atoms): 65 to 739 s each on 16 vCPUs (AMD EPYC).", "r²SCAN+rVV10 single point on a slab in our DFT code, with a search for lower electronic states, 2 runs (108 to 137 atoms): 272 to 314 s each on 16 vCPUs (AMD EPYC).", "optB88-vdW single point on a slab in our DFT code, with a search for lower electronic states, 2 runs (108 to 137 atoms): 76 to 95 s each on 16 vCPUs (AMD EPYC).", "RPBE single point on a slab in our DFT code, with a search for lower electronic states, 2 runs (108 to 137 atoms): 61 to 70 s each on 16 vCPUs (AMD EPYC, Intel Xeon).", "searches for saddles and their ends with a learned potential, and not DFT (137 atoms): 67 s on one shared H100.", "rev-vdW-DF2 force constants of an adsorbate by finite differences in our DFT code, 5 runs (137 atoms): 1,220 to 1,480 s each on 16 vCPUs (AMD EPYC)."]}